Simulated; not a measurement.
{"formula": "DyAsSe", "space_group": "Pnma", "property": "phonon spectrum", "method": {"name": "harmonic phonons by finite displacements in r²SCAN", "program": "Our DFT code for the forces and phonopy 4.13 for the interpolation, with our own scripts for the force constants and sums", "known_error": "In our tests on crystals that r²SCAN makes metals without moments, the entropy at 298 K was typically 2% from the measured one and at worst 13% too low (13 crystals), the highest optical frequency at Γ, without any longitudinal shift, typically 4% and at worst 14% (14), and the zone's boundary wasn't tested."}, "notes": ["The force constants are from frozen waves at 8 distinct wavevectors, on a superlattice that is at least 7 Å across. The softest waves were calculated again with more k-points.", "The electrons are smeared by 0.15 eV, which weakens any anomaly that comes from the Fermi surface.", "On a superlattice under 10 Å across the displacements may be off by 5% or more, since it has few of the long waves on which they rest.", "The sums over the modes are given whether or not the crystal survives to each temperature, and leave out anharmonicity, thermal expansion and the electrons' part.", "The sums also lack the part of the 4f electrons that are held in the core.", "The k-points can move a metal's low modes far: in our tests a denser mesh raised one by half in one metal, and made a large imaginary one real in another.", "An instability that the Fermi surface causes between the calculated wavevectors could be missed, as could a weak one to a uniform strain.", "The Debye temperature is that of a Debye spectrum with the same mean frequency, and can lie far from the usual one, which rests on the sound waves.", "The dispersion's lines are in the reciprocal axes of the conventional cell, and run from Γ up to the wave that doubles the primitive cell. A point with * is interpolated, which is least sure for the lowest branches, and can make a real mode imaginary. On a superlattice under 10 Å across, a low mode with * can be off by half or more, as one was in our test of HfVGe.", "Wavevectors q are in the reciprocal axes of the conventional cell.", "Our tests of these vibrations against measurement had no crystal with a partly filled 4f shell in the core.", "The remaining notes are on the crystal's structure and ground state.", "Dy is calculated as trivalent, with its 4f electrons held in the core, so their moment and levels are left out. Its PAW file is pslibrary's, regenerated with an added f projector that was set by agreement with VASP."], "caution": "Some of these results are doubtful; see the notes after them.", "values": {"has_imaginary_modes": false, "highest_frequency_cm-1": 229, "optical_frequencies_at_gamma_cm-1": [39, 40, 45, 45, 67, 68, 73, 77, 80, 81, 83, 87, 121, 125, 131, 132, 134, 149, 157, 158, 159, 159, 160, 161, 161, 170, 172, 179, 180, 180, 180, 199, 200], "frequencies_at_zone_boundary_cm-1": {"q = (1/2, 0, 0)": [22, 22, 22, 22, 40, 40, 58, 58, 60, 60, 80, 80, 85, 85, 107, 107, 113, 113, 133, 133, 158, 158, 160, 160, 160, 160, 164, 164, 174, 174, 179, 179, 180, 180, 200, 200], "q = (1/2, 0, 1/2)": [79, 79, 88, 88, 92, 92, 95, 95, 109, 109, 116, 116, 131, 131, 132, 132, 142, 142, 148, 148, 157, 157, 157, 157, 157, 157, 171, 171, 193, 193, 194, 194, 200, 200, 229, 229], "q = (0, 0, 1/2)": [79, 79, 88, 88, 92, 92, 95, 95, 109, 109, 116, 116, 128, 128, 135, 135, 141, 141, 148, 148, 156, 156, 157, 157, 157, 157, 171, 171, 192, 192, 194, 194, 200, 200, 229, 229], "q = (0, 1/2, 0)": [82, 82, 83, 83, 94, 94, 94, 94, 124, 124, 127, 127, 135, 135, 137, 137, 149, 149, 151, 151, 157, 157, 158, 158, 162, 162, 164, 164, 193, 193, 194, 194, 201, 201, 201, 201], "q = (1/2, 1/2, 0)": [82, 82, 82, 82, 94, 94, 94, 94, 125, 125, 125, 125, 136, 136, 136, 136, 150, 150, 150, 150, 158, 158, 158, 158, 163, 163, 163, 163, 193, 193, 193, 193, 201, 201, 201, 201], "q = (0, 1/2, 1/2)": [86, 86, 87, 87, 94, 94, 100, 100, 102, 102, 107, 107, 112, 112, 112, 112, 137, 137, 139, 139, 147, 147, 148, 148, 167, 167, 167, 167, 169, 169, 170, 170, 193, 193, 193, 193], "q = (1/2, 1/2, 1/2)": [86, 86, 86, 86, 96, 96, 96, 96, 105, 105, 105, 105, 112, 112, 112, 112, 138, 138, 138, 138, 148, 148, 148, 148, 167, 167, 167, 167, 170, 170, 170, 170, 193, 193, 193, 193]}, "dispersion_cm-1": {"(ζ, 0, 0)": {"ζ = 0": [0, 0, 0, 39, 40, 45, 45, 67, 68, 73, 77, 80, 81, 83, 87, 121, 125, 131, 132, 134, 149, 157, 158, 159, 159, 160, 161, 161, 170, 172, 179, 180, 180, 180, 199, 200], "ζ = 1/4*": [11, 11, 21, 32, 32, 52, 52, 57, 64, 66, 78, 81, 82, 87, 94, 116, 119, 123, 132, 134, 157, 158, 159, 160, 160, 161, 161, 162, 166, 177, 179, 179, 180, 180, 199, 200], "ζ = 1/2": [22, 22, 22, 22, 40, 40, 58, 58, 60, 60, 80, 80, 85, 85, 107, 107, 113, 113, 133, 133, 158, 158, 160, 160, 160, 160, 164, 164, 174, 174, 179, 179, 180, 180, 200, 200]}, "(0, ζ, 0)": {"ζ = 0": [0, 0, 0, 39, 40, 45, 45, 67, 68, 73, 77, 80, 81, 83, 87, 121, 125, 131, 132, 134, 149, 157, 158, 159, 159, 160, 161, 161, 170, 172, 179, 180, 180, 180, 199, 200], "ζ = 1/4*": [45, 62, 65, 71, 71, 74, 82, 90, 101, 103, 108, 111, 112, 112, 123, 125, 140, 144, 144, 147, 148, 155, 156, 159, 160, 162, 172, 173, 173, 174, 181, 181, 188, 189, 197, 197], "ζ = 1/2": [82, 82, 83, 83, 94, 94, 94, 94, 124, 124, 127, 127, 135, 135, 137, 137, 149, 149, 151, 151, 157, 157, 158, 158, 162, 162, 164, 164, 193, 193, 194, 194, 201, 201, 201, 201]}, "(0, 0, ζ)": {"ζ = 0": [0, 0, 0, 39, 40, 45, 45, 67, 68, 73, 77, 80, 81, 83, 87, 121, 125, 131, 132, 134, 149, 157, 158, 159, 159, 160, 161, 161, 170, 172, 179, 180, 180, 180, 199, 200], "ζ = 1/4*": [45, 61, 62, 70, 71, 72, 80, 88, 90, 93, 99, 103, 110, 111, 115, 123, 135, 142, 144, 148, 148, 156, 156, 157, 162, 165, 169, 171, 172, 176, 180, 182, 188, 191, 215, 215], "ζ = 1/2": [79, 79, 88, 88, 92, 92, 95, 95, 109, 109, 116, 116, 128, 128, 135, 135, 141, 141, 148, 148, 156, 156, 157, 157, 157, 157, 171, 171, 192, 192, 194, 194, 200, 200, 229, 229]}}, "density_of_states": {"bin_width_cm-1": 20, "percent_of_modes": [0, 1, 2, 7, 14, 13, 12, 18, 16, 14, 2, 1]}, "mean_frequency_cm-1": 136, "mean_frequency_by_element_cm-1": {"Dy": 108, "As": 145, "Se": 155}, "debye_temperature_of_the_mean_frequency_K": 261, "widest_gap_cm-1": 0, "zero_point_energy_meV_per_atom": 25.3, "vibrational_free_energy_meV_per_atom": {"50 K": 25, "100 K": 20, "200 K": -2, "298 K": -35, "600 K": -182, "1000 K": -436}, "vibrational_entropy_J_per_K_mol_atoms": {"50 K": 3.9, "100 K": 13.4, "200 K": 27.9, "298 K": 37.3, "600 K": 54.4, "1000 K": 67.1}, "isochoric_heat_capacity_J_per_K_mol_atoms": {"50 K": 8.8, "100 K": 18.1, "200 K": 22.9, "298 K": 24.0, "600 K": 24.7, "1000 K": 24.9}, "isochoric_specific_heat_at_298_K_J_per_g_K": 0.227, "mean_on_site_force_constant_N_per_m": {"Dy": 124, "As": 100, "Se": 117}, "rms_displacement_along_one_axis_at_298_K_Å": {"Dy": 0.076, "As": 0.083, "Se": 0.075}, "rms_displacement_along_one_axis_at_0_K_Å": {"Dy": 0.033, "As": 0.042, "Se": 0.039}, "rms_displacement_by_axis_at_298_K_Å": {"Dy": {"a": 0.083, "b": 0.071, "c": 0.072}, "As": {"a": 0.084, "b": 0.083, "c": 0.081}, "Se": {"a": 0.082, "b": 0.072, "c": 0.072}}}, "structure": {"cell": {"a": 17.468, "b": 3.886, "c": 3.929}, "sites": [["Dy", "4c", 0.1397, 0.25, 0.234], ["As", "4c", 0.0018, 0.25, 0.7123], ["Se", "4c", 0.3125, 0.25, 0.2364]], "relaxed_in": "r²SCAN", "starting_structure": "a calculated one from the Materials Project"}, "ground_state": {"method": "r²SCAN", "program": "our DFT code", "energy_above_hull_meV_per_atom": 0, "magnetic_order_without_4f_moments": "none"}, "notes_on_the_results": {"notes": ["The zone's boundary is listed only where a wave doubles the cell. The softest mode there has 53% of its kinetic energy on Dy, 25% on Se and 22% on As, and moves the atoms mostly along c.", "The spectrum has no gap wider than 6 cm⁻¹.", "It's calculated as a metal, without LO–TO splitting, so if the real crystal has a gap, the top of each band of modes may be too low.", "The remaining notes are on the crystal's structure and ground state.", "The ground state's bands, in r²SCAN, touch or overlap only slightly, and that functional can close a real gap."]}, "run_times": {"this_property": ["Our DFT code, r²SCAN single point (12 atoms, 240 k-points): 38 s on 4 vCPUs (AMD EPYC).", "Our DFT code, r²SCAN single point, 57 runs: from 21 s (12 atoms, 512 k-points) to 2.2 min (24 atoms, 256 k-points) on 16 vCPUs, summing to 55 min.", "phonopy, phonon spectrum and thermal properties from given force constants (12 atoms): 1 s on 4 vCPUs (AMD EPYC).", "phonopy, phonon density of states from given force constants (12 atoms): 2 s on 4 vCPUs (AMD EPYC).", "phonopy, phonon dispersion from given force constants (12 atoms): 1 s on 4 vCPUs (AMD EPYC).", "Together these used 15 vCPU-hours."]}}